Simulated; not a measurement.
{"formula": "PtAlTaO6", "space_group": "P4_2nm", "property": "Bader charges", "method": {"name": "r²SCAN, with Bader's analysis of the density", "program": "our DFT code", "known_error": "In our tests on over 100 crystals, our DFT code's and VASP's mean charges of an element differed by 0.01 e in the median, and by about 0.3 e at most, in perchlorates, where our DFT code's match a calculation with all the electrons."}, "notes": ["A Bader charge is not an oxidation state: in a salt it's usually smaller, and in an alloy it also counts how the atoms share the space.", "Our own script averages the atoms' charges, and gives any maximum of the density on a bond between two like atoms of a non-metal or metalloid to those atoms.", "The values leave out spin–orbit coupling.", "The remaining notes are on the crystal's structure and ground state.", "In our tests on compounds of Rh, Ir, Pd, Pt or Au with oxygen or a halogen, the gap in r²SCAN was typically 30 to 50% narrower than HSE06's, which may itself be too wide."], "values": {"mean_charges_e": {"Pt": 1.7, "Al": 2.6, "Ta": 3.06, "O": -1.23}, "mean_basin_volumes_Å3": {"Pt": 12.3, "Al": 3.2, "Ta": 8.9, "O": 11.7}}, "structure": {"cell": {"a": 4.58, "c": 9.005}, "sites": [["Pt", "2a", 0, 0, 0], ["Al", "2a", 0, 0, 0.334], ["Ta", "2a", 0, 0, 0.6698], ["O", "4c", 0.1902, 0.1902, 0.4968], ["O", "4c", 0.1906, 0.1906, 0.1745], ["O", "4c", 0.2064, 0.2064, 0.8287]], "relaxed_in": "r²SCAN", "starting_structure": "a calculated one from the Alexandria database"}, "ground_state": {"method": "r²SCAN", "program": "our DFT code", "energy_above_hull_meV_per_atom": 28, "magnetic_order": "none"}, "run_times": {"this_property": ["Our DFT code, r²SCAN single point with Bader charges (18 atoms, 192 k-points): 21 s on 4 vCPUs (AMD EPYC)."]}}